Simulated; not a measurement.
{"formula": "TaCrB", "space_group": "Pnma", "property": "Bader charges", "method": {"name": "r²SCAN, with Bader's analysis of the density", "program": "our DFT code", "known_error": "In our tests on over 100 crystals, our DFT code's and VASP's mean charges of an element differed by 0.01 e in the median, and by about 0.3 e at most, in perchlorates, where our DFT code's match a calculation with all the electrons."}, "notes": ["A Bader charge is not an oxidation state: in a salt it's usually smaller, and in an alloy it also counts how the atoms share the space.", "Our own script averages the atoms' charges, and gives any maximum of the density on a bond between two like atoms of a non-metal or metalloid to those atoms.", "Electrons between the atoms, as in an electride, count as an atom's unless the density has a maximum there.", "The values leave out spin–orbit coupling.", "The remaining notes are on the crystal's structure and ground state.", "r²SCAN puts the magnetic metals Cr, Fe and Co too low in energy beside many of their compounds, so one that has been made can seem unstable, most of all where that element is among its competing phases."], "values": {"mean_charges_e": {"Ta": 1.18, "Cr": 0.33, "B": -1.5}, "mean_basin_volumes_Å3": {"Ta": 12.9, "Cr": 10.3, "B": 10.8}}, "structure": {"cell": {"a": 6.001, "b": 3.127, "c": 7.249}, "sites": [["Ta", "4c", 0.0375, 0.25, 0.1712], ["Cr", "4c", 0.1335, 0.25, 0.5561], ["B", "4c", 0.2615, 0.25, 0.8621]], "relaxed_in": "r²SCAN", "starting_structure": "a guess, made by putting other elements into a known structure and scaling its cell"}, "ground_state": {"method": "r²SCAN", "program": "our DFT code", "energy_above_hull_meV_per_atom": 71, "magnetic_order": "none"}, "run_times": {"this_property": ["Our DFT code, r²SCAN single point with Bader charges (12 atoms, 660 k-points): 53 s on 4 vCPUs (AMD EPYC)."]}}